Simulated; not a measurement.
{"formula": "Zr2CoSi", "space_group": "Amm2", "property": "magnetic ground state among collinear orders", "method": {"name": "r²SCAN", "program": "dft", "known_error": "On metals of V to Ni other than oxides and halides in our tests, it told rightly whether a magnet has a net moment or is an antiferromagnet in 82 of 96, made strong magnets' net moments 14% too large on average, and gave moments to 13 of 22 that have no magnetic order. Its competing phases and elements may have used any of our builds. Put on one zero, their energies agreed within 0.13 meV per atom in nine of ten, but about one magnetic run in fifty ended in another state."}, "notes": ["The moments are spins alone, and a site's is that within a sphere whose radius is about 0.4 of its atom's shortest bond.", "A label such as Zr1 counts that element's sites, in the structure's order.", "r²SCAN puts the magnetic metals Cr, Fe and Co too low in energy beside many of their compounds, so one that has been made can seem unstable, most of all where that element is among its competing phases.", "Plain r²SCAN's moments in the antiferromagnetic metals that we tested were about right where the measured ones are large, but 1 to 2 μB too high where those are about 2 μB or less. Plain r²SCAN also gives moments, small or large, to many metals that have no magnetic order."], "caution": "Some of these results are doubtful; see the notes after them.", "values": {"magnetic_order": "antiferromagnetic", "kind_of_order_is_decided_in_this_method": true, "net_moment_μB_per_formula_unit": 0.0, "site_moments_μB": {"Zr1": [0.1, -0.1], "Co": [1.38, -1.38]}, "list_of_orders": [{"order": "the ground state's order (spins opposed in none of the Co–Co pairs at 3.61 Å, all at 3.84 Å and all at 5.34 Å)", "energy_meV_per_magnetic_atom": -46}, {"order": "spins opposed in none of the Co–Co pairs at 3.61 Å, none at 3.84 Å and all at 5.34 Å", "energy_meV_per_magnetic_atom": -21}, {"order": "spins opposed in all of the Co–Co pairs at 3.61 Å, all at 3.84 Å and half at 5.34 Å", "energy_meV_per_magnetic_atom": -16.1}, {"order": "spins opposed in none of the Co–Co pairs at 3.61 Å, all at 3.84 Å and none at 5.34 Å", "energy_meV_per_magnetic_atom": -11.0}, {"order": "parallel spins", "energy_meV_per_magnetic_atom": 0}]}, "structure": {"cell": {"a": 3.846, "b": 3.631, "c": 10.03}, "sites": [["Zr", "2a", 0, 0, 0], ["Zr", "2b", 0.5, 0, 0.2863], ["Co", "2a", 0, 0, 0.7251], ["Si", "2b", 0.5, 0, 0.5714]], "relaxed_in": "r²SCAN", "starting_structure": "a calculated one from the Alexandria database"}, "ground_state": {"method": "r²SCAN", "program": "dft", "energy_above_hull_meV_per_atom": 72}, "notes_on_the_results": {"notes": ["By their coarse meshes of k-points, the list's energies can be several meV off.", "Spins are parallel out to 3.63 Å, and opposed in all of the Co–Co pairs at 3.85 Å and in all at 5.29 Å. The spins form alternating (102) layers, 3.1 Å apart.", "This is the lowest state found from seven collinear starts. The list's distances and energies, per Co, are from rougher runs with fewer k-points, on the structure relaxed from parallel spins. With the two compared states relaxed and with the full k-points, this state lies 50 meV per Co below parallel spins. The list leaves out further states, from +11.9 up."]}}